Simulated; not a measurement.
{"formula": "TlTeS3", "space_group": "C2/m", "property": "spin–orbit splittings at the band edges", "method": {"name": "r²SCAN with spin–orbit coupling", "program": "dft", "known_error": "In our tests on 11 semiconductors with no atom heavier than tellurium, r²SCAN's split-off energies were typically 5% under the measured ones (in Carrier and Wei, arXiv:cond-mat/0403409), while its gaps are usually too narrow, and its spin splittings have had only one test against measurement (Sakano et al., arXiv:1205.3005)."}, "notes": ["The bands, and so the gap, were made self-consistent with spin–orbit coupling, with no atom moved.", "The crystal has an inversion, which with time reversal keeps every level twofold, so no band's spins are split.", "Coordinates of k are in the reciprocal axes of the conventional cell.", "The remaining notes are on the crystal's structure and ground state.", "Without spin–orbit coupling, a narrow gap in r²SCAN+rVV10 of a compound of Sb, Te, Hg or Tl can be too wide as well as too narrow."], "values": {"r²SCAN_gap_without_the_coupling_eV": 0.57, "r²SCAN_gap_with_the_coupling_eV": 0.52, "valence_top_at": "zone-boundary point k = (0, 0, 0.5)", "conduction_bottom_at": "near k = (0.92, 0, −0.17)", "valence_spin_splitting_meV": 0, "valence_spin_splitting_coefficient_α_eV_Å": 0, "conduction_spin_splitting_meV": 0, "conduction_spin_splitting_coefficient_α_eV_Å": 0}, "structure": {"cell": {"a": 13.231, "b": 3.862, "c": 10.099, "beta": 96.53}, "sites": [["Tl", "4i", 0.1332, 0, 0.4196], ["Te", "4i", 0.3584, 0, 0.1472], ["S", "4i", -0.0036, 0, 0.8981], ["S", "4i", 0.266, 0, 0.8136], ["S", "4i", 0.4432, 0, 0.3664]], "relaxed_in": "r²SCAN+rVV10", "starting_structure": "a calculated one from the Alexandria database"}, "ground_state": {"method": "r²SCAN+rVV10", "program": "dft", "energy_above_hull_meV_per_atom": 46, "magnetic_order": "none"}, "notes_on_the_results": {"notes": ["Without the coupling, neither edge is a threefold level that lies clear of the other bands, so no split-off energy is given."]}, "run_times": {"this_property": ["r²SCAN single point, 2 runs (10 atoms): 11 s (40 k-points) and 29 s (160 k-points) on 4 vCPUs (Intel Xeon).", "r²SCAN single point with band energies (10 atoms, 96 k-points, bands at 139 k-points): 14 s on 16 vCPUs (Intel Xeon).", "r²SCAN single point with band energies, 2 runs (10 atoms, 96 k-points, bands at 20 k-points): 21 to 28 s each on 4 vCPUs (Intel Xeon).", "r²SCAN+SOC single point with band energies (10 atoms, 60 k-points, with a search for the band edges over many further k-points): 15 s on 16 vCPUs (Intel Xeon).", "Together these used 14 vCPU-minutes."]}}